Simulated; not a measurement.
{"formula": "Ca4CrCo2C5", "space_group": "C2/m", "property": "band gap", "method": {"name": "HSE06, without phonons or spin–orbit coupling", "program": "dft", "known_error": "In our tests HSE06 closed several narrow gaps, of up to 0.3 eV, and an optical one of 0.75 eV. A zero can also be false where the real crystal has a lower symmetry."}, "notes": ["The remaining notes are on the crystal's structure and ground state.", "r²SCAN puts the magnetic metals Cr, Fe and Co too low in energy beside many of their compounds, so one that has been made can seem unstable, most of all where that element is among its competing phases.", "r²SCAN can give a metal moments that are too large, or that the real one lacks, and can choose the wrong order."], "caution": "Some of these results are doubtful; see the notes after them.", "structure": {"cell": {"a": 11.077, "b": 3.885, "c": 9.767, "beta": 112.49}, "sites": [["Ca", "4i", 0.1017, 0, 0.3984], ["Ca", "4i", 0.2482, 0, 0.8322], ["Cr", "2a", 0, 0, 0], ["Co", "4i", 0.4592, 0, 0.1619], ["C", "2b", 0, 0.5, 0], ["C", "4i", 0.3271, 0, 0.3884], ["C", "4i", 0.3979, 0, 0.3087]], "relaxed_in": "r²SCAN", "starting_structure": "a calculated one, made by putting other elements into a structure from the Materials Project or the Crystallography Open Database and relaxing it with the learned potential PET-OMat"}, "values": {"band_gap_eV": 0.0}, "ground_state": {"method": "r²SCAN", "program": "dft", "energy_above_hull_meV_per_atom": 108, "band_gap_eV": 0.0, "magnetic_order": "antiferromagnetic", "kind_of_order_is_decided_in_this_method": false}, "notes_on_the_results": {"notes": ["HSE06's result is from a start with a U on the d or f orbitals (but none in the result), which ends 13 meV per atom below the usual start, with no atom moved.", "The moments change markedly in HSE06: one on Co is 1.37 μB, against 0.36 μB in r²SCAN.", "The remaining notes are on the crystal's structure and ground state.", "The magnetic order is undecided, since the lowest states are too close to rank with confidence."]}, "run_times": {"this_property": ["HSE06 single point with band energies, 2 runs (24 atoms, 54 k-points, bands at 10 k-points, spin-polarised): 84 to 92 s each on 32 vCPUs (AMD EPYC).", "HSE06 single point (24 atoms, 54 k-points, spin-polarised): 55 s on 32 vCPUs (AMD EPYC).", "Together these used 2.1 vCPU-hours."]}}